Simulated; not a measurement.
{"formula": "Ba2SnBr", "space_group": "C2/m", "property": "electric field gradients and quadrupole couplings", "method": {"name": "r²SCAN+rVV10", "program": "dft", "known_error": "In our tests on 74 crystals, 83 quadrupole couplings of various elements lay typically 10% from the measured ones, and within 25% four times in five, though small ones can be far off."}, "notes": ["The gradients are for atoms at rest. Vzz is the tensor's principal value of largest size. A coupling is the size of eQVzz/h, for the isotope's tabulated quadrupole moment Q (Stone, IAEA, INDC(NDS)-0833, 2021). A site's number counts its element's sites in the structure's order.", "Spin–orbit coupling is left out, which can move the gradients at and beside Sn. In our tests it moved some heavy elements' by next to nothing, and Bi's in Bi₂Se₃ by over half."], "caution": "Some of these results are doubtful; see the notes after them.", "values": {"sites": {"Ba1": {"Vzz_1e21_V_per_m2": -11.0, "asymmetry": 0.68, "isotope": "137Ba", "quadrupole_coupling_size_MHz": 62.9, "highest_NQR_line_MHz": 33.8}, "Ba2": {"Vzz_1e21_V_per_m2": -14.4, "asymmetry": 0.36, "isotope": "137Ba", "quadrupole_coupling_size_MHz": 81.9, "highest_NQR_line_MHz": 41.8}, "Sn": {"Vzz_1e21_V_per_m2": 20.5, "asymmetry": 0.51}, "Br": {"Vzz_1e21_V_per_m2": -1.88, "asymmetry": 0.54, "Vzz_axis": "at 27° to its shortest bond (to Ba)", "isotope": "79Br", "quadrupole_coupling_size_MHz": 14.0, "highest_NQR_line_MHz": 7.33}}}, "structure": {"cell": {"a": 13.92, "b": 6.918, "c": 6.953, "beta": 109.44}, "sites": [["Ba", "4i", 0.1324, 0, 0.4528], ["Ba", "4i", 0.3673, 0, 0.0912], ["Sn", "4i", 0.0962, 0, 0.9421], ["Br", "4i", 0.3808, 0, 0.5898]], "relaxed_in": "r²SCAN+rVV10", "starting_structure": "a calculated one from the Alexandria database"}, "ground_state": {"method": "r²SCAN+rVV10", "program": "dft", "energy_above_hull_meV_per_atom": 70, "magnetic_order": "none"}, "notes_on_the_results": {"notes": ["By Löwdin's projections, Br's p orbital along the axis of Vzz holds 1.80 electrons, and the two across it 1.79 each on average. These counts move charge from anions to cations, so they compare only between sites with like neighbours, and to about 0.03 electron. In our tests an imbalance of under 0.2 electron followed the gradient poorly.", "At Ba1, Ba2 and Sn, a coarser mesh of k-points may change the gradient by up to a quarter, or by 0.04 × 10²¹ V/m² where it is small.", "The remaining notes are on the crystal's structure and ground state.", "The ground state's bands, in r²SCAN+rVV10, touch or overlap only slightly, and that functional can close a real gap."]}, "run_times": {"this_property": ["r²SCAN+rVV10 single point with electric field gradients, 2 runs (8 atoms): 8 s (567 k-points) and 15 s (1,350 k-points) on 16 vCPUs (AMD EPYC).", "r²SCAN+rVV10 single point (8 atoms, 294 k-points): 8 s on 16 vCPUs (AMD EPYC).", "Together these used 8.3 vCPU-minutes."]}}